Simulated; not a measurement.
{"formula": "CoInF6", "space_group": "P-1", "property": "band gap and magnetic moments under pressure", "method": {"name": "r²SCAN+U (U = 2.3 eV on Co), from cells of slightly less and more volume with the shape and atoms relaxed, at 0 K", "program": "dft", "known_error": "In our tests of r²SCAN on nine mostly stiff crystals without moments, the gap's dE/d ln V was on average 1.0 eV from the measured one and its dE/dP 7 meV per GPa, though a soft crystal's error per GPa can be many times that, and those tests say nothing of a magnet's slopes."}, "notes": ["The remaining notes are on the crystal's structure and ground state.", "In our tests on five chlorides and bromides, the gap in r²SCAN with a U was up to 1.5 eV too narrow. We have tested no fluoride, whose gap may be several eV too narrow.", "r²SCAN+U can choose the wrong magnetic order, or give one to a crystal that really has none.", "With a U, an order of the d orbitals can distort a crystal far more than it really does."], "caution": "Some of these results are doubtful; see the notes after them.", "structure": {"cell": {"a": 5.057, "b": 5.074, "c": 5.489, "alpha": 63.19, "beta": 62.9, "gamma": 60.79}, "sites": [["Co", "1a", 0, 0, 0], ["In", "1h", 0.5, 0.5, 0.5], ["F", "2i", 0.1019, 0.3712, 0.763], ["F", "2i", 0.2325, 0.8929, 0.2428], ["F", "2i", 0.3776, 0.7639, 0.7572]], "relaxed_in": "r²SCAN+U (U = 2.3 eV on Co)", "starting_structure": "a calculated one, made by putting other elements into a structure from the Materials Project or the Crystallography Open Database and relaxing it with the learned potential PET-OMat"}, "values": {"gap_slope_with_pressure_meV_per_GPa": null, "gap_slope_with_log_volume_eV": null, "least_direct_gap_slope_with_log_volume_eV": null, "log_moment_slope_with_log_volume": -0.02, "hydrostatic_bulk_modulus_GPa": 24.9}, "ground_state": {"method": "r²SCAN+U", "program": "dft", "energy_above_hull_meV_per_atom": 9, "band_gap_eV": 2.38, "magnetic_order": "antiferromagnetic"}, "notes_on_the_results": {"notes": ["With 2% less and more volume (steps of 0.02 in ln V), and the shape and atoms relaxed, in the same magnetic order, the pressure changes by +0.55 and −0.45 GPa, which is a bulk modulus of 24.9 GPa. Each 1% of volume changes a by 0.50%, b by 0.57% and c by 0.09%, and the angles too.", "The r²SCAN+U gap changes by +10 meV when squeezed and by +6 meV when stretched. Those make no single slope. The squeezed side alone gives a dE/d ln V of −0.48 eV and the stretched side 0.29, and neither counts as a result.", "The least direct gap changes by +9 meV when squeezed and by +6 meV when stretched. Those make no single slope. The squeezed side alone gives a dE/d ln V of −0.45 eV and the stretched side 0.31, and neither counts as a result.", "The integral of the spin density's size, which is 0.50 μB per atom, changes by +0.03% when squeezed and by −0.04% when stretched, so d ln m/d ln V is −0.02.", "The remaining notes are on the crystal's structure and ground state.", "The crystal's relaxation began in space group R-3 with 8 atoms in the primitive cell, and didn't keep that symmetry."]}, "run_times": {"this_property": ["r²SCAN+U relaxation in a fixed cell, 9 runs (16 atoms, 200 k-points, spin-polarised): from 35 s (2 steps) to 82 s (7 steps) on 16 vCPUs (AMD EPYC), summing to 9.1 min.", "r²SCAN+U single point with band energies, 3 runs (16 atoms, 200 k-points, spin-polarised): from 27 s (bands at 74 k-points) to 29 s (bands at 96 k-points) on 16 vCPUs (AMD EPYC), summing to 85 s.", "Together these used 2.8 vCPU-hours."]}}